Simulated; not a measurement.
{"compound": "Pt(C9H5F5NO)2", "formula": "C18H10F10N2O2Pt", "g_per_mol": 671.4, "ligands_with_charges_guessed_from_their_bond_lengths": {"C9H5F5NO": "[O-]C(=Cc1ccccn1)C(F)(F)C(F)(F)F, bound by 1 N and 1 O in the start"}, "crystal": "This packing is hypothetical. The start is the measured structure of Pd(C9H5F5NO)2 (at 293 K, Lisa Brückmann et al., 2012, doi:10.1021/ic201996r; COD 4327862), with its Pd replaced by Pt. A real crystal of the compound, if there is one, may pack or join in another way, which would probably make it less volatile. As it's used here, it's in P2_1/c and is made of molecules, with 2 C18H10F10N2O2Pt in a primitive cell.", "method": "Plane-wave PAW DFT in VASP 6.6.1, at 520 eV, without spin–orbit coupling. rev-vdW-DF2 relaxed the crystal, with its cell and in its starting symmetry unless a mode at Γ proved clearly unstable, and the free molecule. r²SCAN-D4, r²SCAN+rVV10 and, in all but the dearest crystals, PBE0-D4 are single points on those structures. The compound is taken to stay this crystal and to evaporate whole: melting, other crystal forms, the loss of a ligand and decomposition weren't calculated, so a value doesn't show that it can be sublimed. Each molecule is in a cube that keeps it over 9 Å from its images, with a dipole correction. The crystal's k-mesh is 3×2×2 for its energies, in a primitive cell of 6.0×11.3×13.8 Å. PBE0's exact exchange is cut off at 7 Å in both phases. No larger or smaller molecule was tried in the vapour. Every method shares rev-vdW-DF2's harmonic vibrations. The crystal has no thermal expansion or disorder, which overstates the entropy of sublimation and the pressure. The gas is ideal, with one conformer and any mirror image. Above its melting point the real pressure is the liquid's, which is lower. The vibrations come from finite differences, of 0.007 Å in the gas and 0.007 Å in the crystal, in a cell of 172 atoms at one k-point, with Phonopy and no dipole–dipole correction. Imaginary modes count as real, and none as under 8 cm⁻¹. By our own approximation, each group that can turn has a weak further spring, so that its entropy tends to a free rotor's and doesn't grow without limit.", "known_errors": ["In a check against measurements, rev-vdW-DF2 met our marks for enthalpies and temperatures, but missed our mark for changes between like compounds. They're mostly halides, carbonyls, cyclopentadienyls and β-diketonates, with no amide or alkoxide. Some vibrations, single points and gases' shapes were redone after its first scores.", "On 69 measured crystals the enthalpy's mean error was 13% in rev-vdW-DF2, 13% in r²SCAN-D4, 19% in r²SCAN+rVV10 and 11% in PBE0-D4, with biases of +8%, +3%, +17% and +3%. Part of that is the measurements', as two of one compound differ by 13% on average, in the 39 that have several. In rev-vdW-DF2 the change between 92 like pairs was off by 14 kJ/mol (81% of its mean size), with the right sign in 40 of the 53 changes of 10 kJ/mol or more.", "On 29, the kelvins at which a measured pressure is reached were off by 8%, 12%, 8% and 12%, in that order of methods, and the pressures by a mean 1.0, 1.6, 1.0 and 1.7 powers of ten. For the 16 metal-organics, hypothetical packings included, log10 of the calculated pressure over the measured one averaged +1.2, +1.9, +0.1 and +2.4, and 9 M(acac)3's entropies of sublimation were 12 to 20% too high, which r²SCAN+rVV10's high enthalpies offset.", "Hypothetical packings were off by 24% in 25 enthalpies and 15% in 6 temperatures, in rev-vdW-DF2. The worst temperature, ZrBr4's, was off by -44%.", "A second DFT program, our DFT code, repeated 44 early crystals' static energies on the same structures. It differed by a mean 1.5% in r²SCAN+rVV10, but was always lower in rev-vdW-DF2: by 4 to 7% for compounds with carbon, and by up to 18% for halides.", "In small crystals, 680 eV (six tested) or finer grids (five) moved the static energies by 0.6% at most. Another 3 Å on the least vacuum and the mesh's least repeat (eleven) moved them by up to 0.3%, or 2% in SbI3. A larger cell for the vibrations moved six crystals' entropies by up to 1.6%, and their lowest optical modes by up to 7%, but in 39 whose first cell had forces of over 0.04 eV/Å it moved the entropy by up to 6%, and in 17 of those a low mode by 10 to 58%. ", "For a random 30 early molecules of over 35 atoms, a longer search of the gas's shapes, from another seed, gained at most 0.6 kJ/mol (0.3% of the static energy). "], "spin": {"net_unpaired_electrons": "0", "about": "The lowest that was found in r²SCAN, for the molecule in its starting shape. It's held in both phases, with the crystal's molecules parallel.", "others_in_kJ_per_mol_above_it": {"2": 223}}, "sublimation": [{"change": "Pt(C9H5F5NO)2, crystal → Pt(C9H5F5NO)2, gas", "static_energy_kJ_per_mol": {"rev-vdW-DF2": 156.6, "r²SCAN-D4": 152.9, "r²SCAN+rVV10": 177.1, "PBE0-D4": 149.2, "range": "27.9 kJ/mol, 18% of their mean size"}, "enthalpy_at_298_K_kJ_per_mol": {"rev-vdW-DF2": 152.2, "r²SCAN-D4": 148.6, "r²SCAN+rVV10": 172.7, "PBE0-D4": 144.9, "range": "27.8 kJ/mol, 18% of their mean size"}, "entropy_at_298_K_and_1_bar_J_per_mol_K": 273, "zero_point_change_kJ_per_mol": -3.3}], "vapour_pressure_over_the_crystal": {"°C": [25, 150, 200, 250], "log10_Pa": {"r²SCAN-D4": [-6.8, 0.9, 2.8, 4.3], "r²SCAN+rVV10": [-11.0, -2.1, 0.1, 1.9], "PBE0-D4": [-6.1, 1.3, 3.2, 4.7]}, "K_at_which_it_is_133_Pa_(1_Torr)": {"rev-vdW-DF2": 467, "r²SCAN-D4": 455, "r²SCAN+rVV10": 531, "PBE0-D4": 444, "range": "87 K, 18% of their mean size"}}, "parts_of_the_first_static_energy_kJ_per_mol": {"parting_the_rigid_molecules_in_rev-vdW-DF2": 160.9, "their_relaxing_in_the_gas_in_rev-vdW-DF2": -4.4, "the_D4_term_of_r²SCAN-D4": 97.3, "the_D4_term_of_PBE0-D4": 169.5}, "in_rev-vdW-DF2": {"mean_bonds_Å": {"relaxed_crystal": {"Pt–O": 2.003, "Pt–N": 2.04}, "gas": {"Pt–O": 1.996, "Pt–N": 2.043}}, "crystal": {"density_g_per_cm3": 2.382, "short_contacts_between_molecules_Å": {"C···H": 2.65, "F···H": 2.39, "C···C": 3.3, "Pt···C": 3.35}, "lowest_optical_modes_at_Γ_cm-1": "23 25 28 35 37 38 40 40 44 44 45 50", "space_group": "P2_1/c", "hall_symbol": "-P 2ybc", "cell_Å_and_degrees": [11.324, 6.014, 13.785, 90.0, 94.391, 90.0], "fractional_sites": "Pt 0.5000 0.5000 0.5000; F 0.9657 0.7013 0.3827; F 0.1017 0.7657 0.2806; F 0.1074 0.4578 0.3671; F 0.1277 0.0195 0.4447; F 0.1270 0.7179 0.5380; O 0.3279 0.5720 0.4735; N 0.5514 0.7469 0.4109; C 0.6401 0.0981 0.3045; C 0.7093 0.9099 0.3270; C 0.5255 0.1030 0.3325; C 0.3577 0.9365 0.4067; C 0.6623 0.7400 0.3797; C 0.4796 0.9246 0.3849; C 0.2929 0.7695 0.4436; C 0.0822 0.6775 0.3691; C 0.1600 0.7995 0.4505; H 0.6753 0.2374 0.2649; H 0.7995 0.8951 0.3054; H 0.4671 0.2438 0.3144; H 0.3121 0.0919 0.3871; H 0.7146 0.5940 0.4015"}, "gas": {"Pt(C9H5F5NO)2": {"search": "The learned potential OrbMol-v2 relaxed 24 shaken starts, with any groups turned, and no other isomer tried. DFT relaxed the shape that it has in the crystal's start, and the potential's lowest. The second ended lower, by 1.8 kJ/mol.", "ligand_atoms_at_bonding_distance": "Pt has 2 N and 2 O", "dipole_D": 1.26, "symmetry_within_0.3_Å": {"symmetry_number": 2, "is_chiral": true}, "lowest_modes_cm-1": "14 15 17 34 39 44 48 52 62 82 95 118", "structure_Å": "Pt -0.381 0.181 0.344; F 0.514 1.797 -4.292; F -1.323 0.640 -3.934; F -1.371 2.390 -5.256; F 3.568 -3.431 3.275; F 3.209 -1.534 2.231; F 2.955 -3.440 1.163; F -0.716 4.068 -3.259; F -2.525 2.860 -2.801; F 1.198 -2.232 3.998; F 1.007 -4.206 2.996; O -1.127 1.272 -1.152; O 0.450 -0.951 1.762; N 0.869 1.669 0.971; N -1.652 -1.298 -0.265; C 2.675 3.593 1.921; C -3.420 -3.240 -1.249; C 2.337 2.484 2.703; C -3.591 -1.890 -1.572; C 2.075 3.732 0.686; C -2.381 -3.587 -0.410; C 0.508 3.038 -1.049; C -0.493 -3.045 1.035; C 1.444 1.559 2.197; C -2.696 -0.966 -1.067; C 1.145 2.778 0.208; C -1.497 -2.612 0.109; C -0.535 2.348 -1.593; C 0.329 -2.250 1.779; C -0.830 1.887 -4.120; C 2.786 -2.814 2.356; C -1.151 2.811 -2.909; C 1.290 -2.877 2.783; H 3.387 4.338 2.279; H -4.097 -4.002 -1.639; H 2.762 2.324 3.694; H -4.402 -1.547 -2.214; H 2.290 4.593 0.053; H -2.224 -4.624 -0.112; H 0.854 3.920 -1.583; H -0.437 -4.118 1.206; H 1.174 0.670 2.761; H -2.778 0.089 -1.315"}}}, "doubts": ["Some of these results are doubtful; see the notes after them."], "notes_on_the_results": {"doubts": ["Free Pt(C9H5F5NO)2 has 1 mode under 15 cm⁻¹ in size. Unless it's only a group's turning, such a mode swings too far in the harmonic model, and each may overstate the pressure two to four times."]}, "run_times": ["r²SCAN single point on a molecule, to choose its spin, in VASP, 2 runs (43 atoms): 86 to 217 s each on 16 vCPUs (AMD EPYC, Intel Xeon).", "rev-vdW-DF2 relaxation of a crystal and its cell in VASP (86 atoms): 1,178 s on 16 vCPUs (AMD EPYC).", "rev-vdW-DF2 force constants of a crystal by finite differences in VASP, 3 runs (172 atoms): 5,291 to 7,620 s each on 16 vCPUs (AMD EPYC, Intel Xeon).", "phonons and free energies from the force constants, in Phonopy (86 atoms): 3 s on 4 vCPUs (Intel Xeon).", "single points on a crystal, up to r²SCAN+rVV10, in VASP (86 atoms): 650 s on 16 vCPUs (AMD EPYC).", "single points on a crystal, up to PBE0, in VASP (86 atoms): 7,529 s on 32 vCPUs (AMD EPYC).", "rev-vdW-DF2 single point on a molecule in its crystal's shape, in VASP (43 atoms): 236 s on 16 vCPUs (AMD EPYC).", "a search of a molecule's shapes, with the learned potential OrbMol-v2 (43 atoms): 98 s on 8 vCPUs (AMD EPYC).", "rev-vdW-DF2 relaxation of a molecule in VASP, 2 runs (43 atoms): 2,273 to 2,279 s each on 16 vCPUs (AMD EPYC, Intel Xeon).", "rev-vdW-DF2 force constants of a molecule by finite differences in VASP, 3 runs (43 atoms): 3,188 to 3,620 s each on 16 vCPUs (AMD EPYC, Intel Xeon).", "single points on a molecule, up to r²SCAN+rVV10, in VASP (43 atoms): 609 s on 16 vCPUs (AMD EPYC).", "single points on a molecule, up to PBE0, in VASP (43 atoms): 592 s on 16 vCPUs (AMD EPYC)."]}